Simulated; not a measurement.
{"material": "amorphous Nb₆₁La₁₇Ti₁₂Si₁₀ oxide", "nominal_atomic_percent": {"La": 5.28, "Nb": 18.94, "O": 68.94, "Si": 3.11, "Ti": 3.73}, "how_its_cells_were_made": "The learned potential PET-MAD-S 1.6 cooled 6 melts of about 99 atoms (starting temperature 3100 to 3800 K) at 69 to 84 K/ps, with its pressure corrected to DFT's, to 45% of their starting temperature, and then to 300 K in a few ps. VASP, in r²SCAN+rVV10 without spin, then relaxed each glass's atoms and volume at 0 K. Springs kept the hot anions from pairing. So fast a quench leaves more disorder than a real glass has, and the composition may really crystallise or unmix.", "cell": "Number 3 of 6. One cell's values scatter about the glass's.", "atoms_in_the_cell": {"La": 6, "Nb": 18, "O": 66, "Si": 3, "Ti": 3}, "structure": {"method": "A learned potential's quench, last relaxed in r²SCAN+rVV10 by our DFT code.", "cubic_cell_side_angstrom": 11.119, "positions_angstrom": {"La": [[0.0, 3.1, 8.06], [3.63, 5.53, 2.13], [5.36, 5.46, 5.69], [7.78, 5.83, 2.0], [1.24, 10.46, 3.94], [4.04, 3.3, 10.13]], "Nb": [[1.92, 6.2, 8.28], [3.74, 2.13, 4.65], [3.85, 0.27, 1.55], [5.4, 6.8, 9.79], [8.55, 1.43, 5.21], [0.23, 7.06, 0.84], [8.64, 10.47, 2.52], [1.3, 2.23, 0.63], [8.5, 7.01, 10.07], [6.38, 2.67, 2.43], [8.83, 4.99, 5.17], [2.76, 8.42, 10.7], [7.29, 4.38, 8.54], [7.97, 1.24, 8.59], [10.53, 10.13, 10.48], [8.01, 7.72, 7.07], [5.24, 1.36, 7.21], [2.14, 0.62, 9.18]], "O": [[1.74, 1.99, 5.19], [7.81, 1.78, 10.44], [1.97, 8.38, 4.24], [4.57, 2.99, 6.25], [3.13, 1.15, 11.05], [1.35, 7.15, 9.9], [7.4, 5.21, 10.22], [0.18, 10.05, 5.95], [1.65, 2.57, 9.69], [10.25, 9.99, 3.05], [8.01, 3.53, 1.47], [7.86, 1.23, 2.23], [7.57, 4.58, 6.62], [0.34, 5.35, 8.04], [3.52, 0.57, 3.42], [6.94, 7.33, 0.18], [2.95, 9.87, 1.09], [2.54, 3.62, 0.88], [10.59, 3.6, 5.71], [3.62, 6.3, 4.45], [6.37, 0.27, 8.47], [2.36, 7.32, 1.09], [7.14, 1.68, 6.59], [5.82, 4.47, 2.49], [8.81, 3.15, 8.52], [4.73, 8.39, 10.98], [4.39, 0.4, 5.98], [8.79, 6.29, 8.34], [6.53, 7.52, 6.09], [0.9, 0.78, 7.83], [9.87, 6.08, 11.04], [3.5, 3.62, 3.74], [1.06, 5.87, 4.46], [8.04, 11.0, 4.37], [8.2, 3.05, 4.41], [2.62, 9.95, 9.51], [0.6, 3.47, 3.34], [10.23, 7.51, 2.08], [7.71, 8.92, 2.12], [5.67, 5.59, 8.22], [6.13, 2.93, 8.7], [0.66, 0.47, 10.59], [9.48, 1.1, 6.95], [9.27, 0.05, 9.18], [9.24, 6.64, 5.91], [3.69, 7.37, 9.12], [9.41, 0.02, 0.77], [9.8, 5.21, 3.44], [5.14, 2.02, 1.23], [3.77, 1.42, 8.49], [10.56, 2.69, 0.51], [10.42, 1.35, 4.41], [8.82, 9.37, 7.04], [0.62, 8.98, 0.32], [5.44, 7.32, 2.39], [4.76, 5.51, 10.95], [1.52, 1.06, 2.0], [0.87, 5.49, 1.85], [5.67, 2.02, 4.01], [7.36, 5.62, 4.28], [0.01, 9.54, 8.8], [2.26, 6.97, 6.56], [9.19, 8.67, 10.5], [2.95, 4.74, 8.52], [5.46, 10.43, 1.62], [6.97, 7.82, 8.85]], "Si": [[0.31, 2.6, 4.68], [0.29, 5.07, 3.29], [2.21, 6.97, 4.92]], "Ti": [[8.85, 2.01, 0.75], [10.42, 10.47, 7.33], [5.96, 8.6, 1.38]]}}, "density": {"method": "The volume that VASP's r²SCAN+rVV10 gave after the learned potential's quench.", "known_error": "It was 4% from the measured density (root mean square) in 45 oxide glasses and dense films.", "g_per_cm3": 4.58}, "thermal_conductivity": {"method": "Calculated by the harmonic theory of Allen and Feldman, in r²SCAN+rVV10 without spin, by our plane-wave PAW DFT code. That relaxed the cell's atoms again at its volume, to 0.003 eV/Å, and found its force constants by perturbation theory, at 500 eV and Γ. They were interpolated to 4×4×4 wavevectors, with the long-ranged forces of the Born charges. A mode's diffusivity sums its couplings to the others by the heat flux, and we gave that sum's delta function a Gaussian's standard deviation of 1.1 meV, which is four spacings of the lower half of the modes. The modes have Bose–Einstein statistics, and the structure is frozen at every temperature. Anharmonicity, the long free paths of sound waves, any electrons' heat and a film's interfaces are left out.", "known_error": "It usually reads low, and it failed its check on films. For about 55 bulk oxide glasses at room temperature, it gave a median 0.8 of the measured value, and 0.65 to 1.1 for eight in ten. About a quarter of those were measured as diffusivities, which we multiplied by our own heat capacities. For 19 oxide and nitride films the median was 0.8 too, but that range was 0.5 to 1.6, and it predicted the changes between one laboratory's films no better than assuming none. In–Zn and In–Ga–Zn oxides read 0.45 to 0.75, and no oxide of Hf or Zr could be checked. Other temperatures are nearly unchecked, and the cold values can be much lower still, as Si₃N₄'s was at 100 K.", "at_300_k_w_per_m_k": 0.733, "along_x_y_and_z_at_300_k_w_per_m_k": [0.779, 0.698, 0.721], "by_temperature_w_per_m_k": {"100 K": 0.383, "150 K": 0.517, "200 K": 0.612, "250 K": 0.682, "300 K": 0.733, "400 K": 0.799, "500 K": 0.838, "600 K": 0.862}}, "dielectric_response": {"method": "Perturbation theory in r²SCAN+rVV10 by our DFT code, on a shifted 2×2×2 mesh, with the ions' part from the harmonic modes at Γ. One soft mode can dominate that part in a cell.", "known_error": "These weren't themselves checked against measurements. In 356 oxide cells both constants were a median 2% above those of a method in VASP, whose static constant erred by about 25% against measured oxides. That one was 1.6 to 1.8 times too high for five of nine films with much La or Zr, and only 0.4 to 0.6 of the four highest measured constants, those of Nb₂O₅, SrTa₂O₆, LaLuO₃ and a bismuth borate.", "electronic_dielectric_constant": 4.22, "static_dielectric_constant": 20.8, "mean_born_charges_e": {"La": 4.56, "Nb": 5.79, "O": -2.38, "Si": 3.78, "Ti": 4.76}}, "run_times": ["r²SCAN+rVV10 relaxation, perturbation theory with a field and Allen–Feldman sums in our DFT code (96 atoms): 523 s on 16 vCPUs (AMD EPYC)."]}